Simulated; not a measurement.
{"formula": "YSc2AlO", "space_group": "P4/mmm", "property": "plasma frequency and Fermi velocity", "method": {"name": "r²SCAN", "program": "The DFT code and BoltzTraP2 26.3.1", "known_error": "In our tests on 28 metals, its plasma frequencies missed the measured ones by 13% in the median and were mostly too high, most of all in the magnets Fe and FeSn, at 1.7 and 2.6 times the measured."}, "notes": ["BoltzTraP2 interpolated the bands from 210 irreducible k-points. The sums over the Fermi surface are at 300 K, without spin–orbit coupling. The plasma frequency is Drude's, unscreened. All electrons are taken to have one mean free path λ, which isn't calculated. Correlations that make electrons heavier are left out."], "values": {"plasma_frequency_eV": 3.81, "rms_fermi_velocity_1e5_m_per_s": 3.69, "resistivity_times_mean_free_path_1e-16_ohm_m2": 12.8, "lowest_plasma_frequency_eV": 3.77, "highest_plasma_frequency_eV": 3.89, "resistivity_times_mean_free_path_along_best_axis_1e-16_ohm_m2": 12.6, "resistivity_times_mean_free_path_along_worst_axis_1e-16_ohm_m2": 12.9}, "structure": {"cell": {"a": 4.407, "c": 4.688}, "sites": [["Y", "1a", 0, 0, 0], ["Sc", "2e", 0, 0.5, 0.5], ["Al", "1c", 0.5, 0.5, 0], ["O", "1b", 0, 0, 0.5]], "relaxed_in": "r²SCAN", "starting_structure": "a calculated one from the Alexandria database"}, "ground_state": {"method": "r²SCAN", "program": "dft", "energy_above_hull_meV_per_atom": 27, "magnetic_order": "none"}, "notes_on_the_results": {"notes": ["The plasma frequency is 3.77 eV in the ab plane and 3.89 along c, with a root mean square of 3.81. On their own k-mesh, these sums have 0.74 states per eV and atom at the Fermi level.", "The resistivity times λ is 12.9 × 10⁻¹⁶ Ω m² in the ab plane and 12.6 along c, with a harmonic mean of 12.8."]}, "run_times": {"this_property": ["r²SCAN single point with band energies, 3 runs (5 atoms, 490 k-points): from 10 s (bands at 90 k-points) to 12 s (bands at 210 k-points) on 4 vCPUs (AMD EPYC), summing to 33 s.", "BoltzTraP2, band interpolation and Boltzmann transport, 2 runs (5 atoms, 3 bands): 3 s (90 irreducible k-points) and 3 s (210 irreducible k-points) on 4 vCPUs (Intel Xeon).", "Together these used 2.6 vCPU-minutes."]}}